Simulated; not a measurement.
{"step": "Al(CH3CH(CH2)CH3)2(hfac)* → Al(CH3CH(CH2)CH3)2* + hfac*", "abbreviations": {"CH3CH(CH2)CH3": "isobutyl, C4H9", "hfac": "hexafluoroacetylacetonate, C5HO2F6"}, "face": "η₂-CuAl(001)", "about": "Part of a network of reactions for the thermal atomic layer deposition of CuAl on itself. The slab was cut from the crystal at rev-vdW-DF2's lattice (a = 12.064, b = 4.085, c = 6.914 Å), and is 11.3 Å thick, with its lowest 70% of atoms held and Al and Cu outermost. That cell is monoclinic, with β = 124.9°. In rev-vdW-DF2 it had the lowest surface energy of 43 endings of 6 low-index faces that aren't polar, each in its smallest cell, at chemical potentials midway between those of the film's equilibria with its two neighbouring solids. In rev-vdW-DF2's tests of this slab with Cl, CO and an adatom, a finer k-mesh than the energies' moved an energy of adsorption by up to 0.02 eV (1.6%), a wider cell (where the site was the same) by 0.01 eV (1.1%), and more held layers by 0.05 eV (3.6%), where the percentages are of those energies' mean size. The film is taken to be this form of the crystal, though it may grow in another, or be amorphous.", "method": "Plane-wave PAW DFT in our DFT code. rev-vdW-DF2 made the structures and vibrations, from starts that learned potentials proposed, and r²SCAN+rVV10, optB88-vdW and RPBE are single points on those structures. optB88-vdW is close kin to rev-vdW-DF2, so their agreement shows little, and RPBE has no dispersion, so it binds large fragments too weakly. A star marks what is adsorbed. Each fragment is alone in its cell on a clean face, where a film that grows is crowded and rough. Energies are electronic, with no zero-point energy unless they say so. The slab is Al72Cu66, with its lowest 96 atoms held, in a cell of 1.48 nm² by 32.5 Å, with a dipole correction. Its k-mesh is 2×2 shifted for structures and 3×3 shifted for energies, which are extrapolated from a Gaussian smearing of 0.2 eV. Each energy had a search for lower electronic states. rev-vdW-DF2's also tested for a magnet, and the other methods have spin only where it found one. Wavenumbers are with the slab held still, so by the reduced mass the stretch of a bond to one of its atoms is too low, by up to about half where that atom is much the lighter. Reactants and products are each at their lowest found, and apart, from runs that aren't among those timed here. Free molecules and solids were relaxed in rev-vdW-DF2 too, in cells and meshes of their own, and each method has one cutoff for them and the slab. Atoms count as bonded within 1.22 times the sum of their covalent radii plus 0.1 Å, and hollows of different stacking aren't told apart.", "search": "The learned potential PET-MAD began 32 scans, and refined the lowest, which it also tried at 24 other places. Another learned potential climbed from 32 copies of the lowest tops. DFT tried 2 of the lowest paths, and a lower one may exist. Moves between sites and conformers are taken to be faster than the step. One calculator jumped between all these structures, which is the likely cause of any warning on its trajectory's energy.", "known_errors": ["Against 15 barriers of small molecules on Ru, Rh, Ir and NiAl, derived from measurements (three are those of functionals that match molecular beams, one of them RPBE), the mean absolute error was 0.41 eV (46% of the mean size) in rev-vdW-DF2, 0.50 (55%) in r²SCAN+rVV10, 0.35 (39%) in optB88-vdW and 0.16 (18%) in RPBE. On average rev-vdW-DF2 put the 7 from the gas 0.56 eV (77%) too low, the 5 splittings on the surface 0.29 eV (31%) too low and the 3 recombinations 0.28 eV (22%) too high. In rev-vdW-DF2, 29 differences between them of over 0.2 eV (0.87 on average) were 58% off, and 86% had the right sign. So rev-vdW-DF2 missed our pass mark (0.2 eV and 25%, with differences under 50% off and 85% right in sign). RPBE met it. Trends between faces are barely tested. No measured case had a halogen, a precursor or a large ligand, or was on Mo or a silicide.", "In all 26 whole reactions that were checked against tabulated enthalpies (of metal halides, carbonyls and RuO₄), all four methods put the way from the gaseous precursor to the film too far uphill, by a mean 1.6 to 1.9 eV a molecule (47% to 57% of the mean size). Their spread doesn't show this error, and how it's shared among the steps is unknown.", "A random 162 steps were searched again on PET-MAD alone, about three times as hard and from another seed. In rev-vdW-DF2 its top was over 0.1 eV lower (about 14% of a typical barrier) in 24, and that much higher in 11. Only 10 of the lower ones were converged saddles that lead to the products, and those were at most 0.5 eV lower.", "As a test of the program alone, VASP made r²SCAN+rVV10 single points on the same structures for 1099 steps of smaller fragments without spin. Its barriers differed from our DFT code's by a mean 0.004 eV (0.6% of their mean size), and by at most 0.03."], "outcome": "On the lowest proposed path DFT couldn't converge this step's saddle, so the barrier is only an estimate, which may be too high or too low. The top is no stationary point: DFT relaxed it with its reacting coordinates held where PET-MAD's path was highest, and with springs on any other bond within the adsorbate that was about to part. Its distances from the slab were held too, as a first relaxation slid away from that point or was otherwise unsound. ", "reaction_energy_eV": {"rev-vdW-DF2": 0.71, "r²SCAN+rVV10": 0.89, "optB88-vdW": 0.79, "RPBE": 0.48, "range": "0.41 eV, 57% of their mean size (0.18 eV without RPBE)", "signs": "agree"}, "in_rev-vdW-DF2": {"apart": {"Al(CH3CH(CH2)CH3)2(hfac)*": "O to 1 Al (×2); C to 1 Al", "Al(CH3CH(CH2)CH3)2*": "Al to 3 Al and 2 Cu; C to 1 Al", "hfac*": "O to 1 Al (×2); C to 1 Al"}, "at_the_top": {"bonds_to_the_slab_Å": {"Al1–Cu(s)": [2.37], "Al1–Al(s)": [3.13], "O28–Al(s)": [1.82], "C30–Al(s)": [2.28], "C32–Cu(s)": [2.09], "C32–Al(s)": [2.55], "O33–Al(s)": [1.77], "F41–Al(s)": [2.4]}, "own_bonds_Å": {"Al1–C2": 1.99, "C2–C5": 1.54, "C5–C7": 1.53, "C5–C11": 1.53, "Al1–C15": 1.98, "C15–C18": 1.53, "C18–C20": 1.52, "C18–C24": 1.53, "O28–C29": 1.31, "C29–C30": 1.39, "C30–C32": 1.5, "C32–O33": 1.4, "C32–C34": 1.52, "C34–F35": 1.37, "C34–F36": 1.36, "C34–F37": 1.36, "C29–C38": 1.54, "C38–F39": 1.34, "C38–F40": 1.34, "C38–F41": 1.42}, "bader_charge_e": -1.75, "bader_charges_e": {"Al1": 2.01, "C2": -0.71, "C5": 0.09, "C7": 0.02, "C11": 0.03, "C15": -0.67, "C18": 0.08, "C20": 0.02, "C24": 0.02, "O28": -1.34, "C29": 0.7, "C30": -0.32, "C32": 0.4, "O33": -1.29, "C34": 1.68, "F35": -0.66, "F36": -0.62, "F37": -0.65, "C38": 1.68, "F39": -0.63, "F40": -0.63, "F41": -0.67}, "work_function_eV": {"clean": 4.1, "with_it": 4.23}, "d_band_centre_of_the_bonded_atoms_when_clean_eV": -3.42, "largest_move_of_a_slab_atom_Å": 0.32, "wavenumbers_cm-1": "8i 22 32 41 47 48 52 55 63 67 75 78 81 86 99 107 122 140 157 177 187 196 225 235 245 250 262 274 276 295 311 327 343 347 368 370 392 411 414 430 452 483 490 529 543 559 588 589 604 619 628 657 680 721 768 809 815 818 867 888 892 903 933 942 943 945 956 989 1001 1028 1036 1048 1050 1073 1128 1133 1145 1149 1153 1155 1165 1172 1199 1205 1251 1274 1291 1308 1343 1350 1357 1362 1363 1377 1381 1425 1427 1432 1437 1444 1445 1450 1451 1516 2611 2781 2854 2884 2890 2903 2909 2922 2928 2936 2964 2972 2979 2983 2985 2988 3004 3008 3048"}}, "notes": ["Whatever has over nine atoms other than H is in a wider cell than the rest. Each energy is taken against its own cell's clean slab.", "No barrier was sought between the gas and its adsorbed state."], "run_times": ["a search for a fragment's poses with the learned potential PET-MAD (179 atoms): 2,893 s on 16 vCPUs (AMD EPYC).", "a search for a step's saddles with the learned potential PET-MAD (179 atoms): 5,387 s on 16 vCPUs (Intel Xeon).", "rev-vdW-DF2 search for a saddle and its ends in our DFT code, with the learned potential PET-MAD choosing the steps, 2 runs (179 atoms): 6,870 to 33,730 s each on 16 vCPUs (AMD EPYC, Intel Xeon).", "rev-vdW-DF2 relaxation of a slab in our DFT code (138 atoms): 83 s on 16 vCPUs (AMD EPYC).", "rev-vdW-DF2 single point on a slab in our DFT code, with a search for lower electronic states, 2 runs (138 atoms): 90 to 784 s each on 16 vCPUs (AMD EPYC).", "r²SCAN+rVV10 single point on a slab in our DFT code, with a search for lower electronic states, 2 runs (138 to 179 atoms): 339 to 1,320 s each on 16 vCPUs (AMD EPYC, Intel Xeon).", "optB88-vdW single point on a slab in our DFT code, with a search for lower electronic states, 2 runs (138 to 179 atoms): 152 to 217 s each on 16 vCPUs (AMD EPYC, Intel Xeon).", "RPBE single point on a slab in our DFT code, with a search for lower electronic states, 2 runs (138 to 179 atoms): 117 to 171 s each on 16 vCPUs (AMD EPYC, Intel Xeon).", "searches for saddles and their ends with a learned potential, and not DFT (179 atoms): 53 s on one shared H100.", "rev-vdW-DF2 relaxation of a held top in our DFT code, with the learned potential PET-MAD choosing the steps, 2 runs (179 atoms): 110 to 323 s each on 16 vCPUs (AMD EPYC, Intel Xeon).", "a run of our DFT code that needed more memory (179 atoms): 755 s on 16 vCPUs (Intel Xeon).", "rev-vdW-DF2 single point on a slab in our DFT code, with a search for lower electronic states (179 atoms): 868 s on 32 vCPUs (Intel Xeon).", "rev-vdW-DF2 force constants of an adsorbate by finite differences in our DFT code, 7 runs (179 atoms): 1,527 to 5,465 s each on 16 vCPUs (AMD EPYC, Intel Xeon)."]}